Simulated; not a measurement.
{"formula": "YAcO2S", "space_group": "P4mm", "property": "orbital make-up of the electronic states", "method": {"name": "r²SCAN, with Löwdin's projections of the states", "program": "our DFT code", "known_error": "In our tests on 61 crystals, our DFT code and VASP agreed within 0.05 eV on a centre and 1 point on a share nine times in ten, but another choice of orbitals often changes a share by 10 to 60% of itself, and typically moves a centre by 0.1 eV, or by 0.3 for an early metal's d and 0.7 for a metal's p."}, "notes": ["Our DFT code projects the states on free atoms' orbitals, made orthogonal by Löwdin's method, and our own script averages over energy, so counts and shares are approximate.", "A shell's centre is the mean energy of the middle 80% of its filled states, over all its element's atoms, and its marks are the means around their 10% and 90% points. Its count includes its share of the bonds, so a formally empty shell has one too.", "What a shell has below the lowest energy that is counted, as in the 2s bands of N, O and F, is left out, so its count can be short.", "Energies are from the valence-band top, and states are counted down to −12 eV. A shell may have gaps between its marks, so its centre is a mean and needn't be a level. Weight in a distant band can pull a mark far out, and the centre too.", "The shares of the highest filled and the lowest empty state are means over any states that are degenerate with them. Those within 0.3 eV can differ, since a flatter band nearby can outweigh that state.", "The rest of the states lies in shells that aren't named, such as most elements' outer s, or in no orbital, as between the atoms. Most metals' empty p shells aren't projected on, so their neighbours' counts and shares take in part of that weight.", "The d shells of Y and Ac are wide enough to take in part of the neighbours' states, so their weight in the filled states can be too high.", "The f shell of Ac is empty in the free atom, so its count is mixed in from other states, and its weight in the filled states depends much on the projection.", "r²SCAN puts the empty f levels of Ac too low, so their share of the lowest empty states can be too high.", "The values leave out spin–orbit coupling.", "The remaining notes are on the crystal's structure and ground state.", "The gap in r²SCAN is typically 20 to 30% too narrow, by our tests.", "With spin–orbit coupling a gap in r²SCAN is usually too narrow, so it needn't be nearer the real one than the gap without."], "values": {"filled_shells": {"Y 4d": {"electrons_per_atom": 1.3, "centre_eV": -2.33, "lower_mark_eV": -4.0, "upper_mark_eV": -1.0}, "Ac 6d": {"electrons_per_atom": 1.3, "centre_eV": -2.29, "lower_mark_eV": -6.4, "upper_mark_eV": -0.9}, "Ac 5f": {"electrons_per_atom": 0.4, "centre_eV": -1.75, "lower_mark_eV": -6.0, "upper_mark_eV": -0.6}, "O 2p": {"electrons_per_atom": 4.8, "centre_eV": -2.14, "lower_mark_eV": -3.0, "upper_mark_eV": -1.0}, "S 3p": {"electrons_per_atom": 4.7, "centre_eV": -0.97, "lower_mark_eV": -2.2, "upper_mark_eV": -0.4}}, "shares_within_0.3_eV_of_the_valence_band_top_percent": {"S 3p": 72, "O 2p": 17, "Ac 5f": 3, "Ac 6d": 3, "Y 4d": 1, "the rest": 3}, "shares_within_0.3_eV_of_the_conduction_band_bottom_percent": {"Y 4d": 36, "Ac 6d": 32, "Ac 5f": 9, "O 2p": 4, "S 3p": 2, "the rest": 17}, "shares_of_the_highest_filled_state_percent": {"S 3p": 71, "O 2p": 22, "Ac 5f": 2, "Ac 6d": 1, "Y 4d": 1, "the rest": 3}, "shares_of_the_lowest_empty_state_percent": {"Y 4d": 38, "Ac 6d": 29, "Ac 5f": 12, "O 2p": 1, "the rest": 19}}, "structure": {"cell": {"a": 4.155, "c": 6.226}, "sites": [["Y", "1a", 0, 0, 0], ["Ac", "1b", 0.5, 0.5, 0.3578], ["O", "2c", 0.5, 0, 0.1261], ["S", "1a", 0, 0, 0.5695]], "relaxed_in": "r²SCAN", "starting_structure": "a calculated one from the Alexandria database"}, "ground_state": {"method": "r²SCAN", "program": "our DFT code", "energy_above_hull_meV_per_atom": 42, "magnetic_order": "none"}, "run_times": {"this_property": ["Our DFT code, r²SCAN single point with density of states (5 atoms, 144 k-points, 1,521-point k-mesh for the density of states): 31 s on 4 vCPUs (Intel Xeon)."]}}